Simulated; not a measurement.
{"formula": "HfRh", "space_group": "Pm-3m", "property": "relaxed structure and ground state", "method": {"name": "revPBE+D3", "program": "dft", "in_general": "The crystal is relaxed with density functional theory in a plane-wave PAW code, using revPBE+D3, with spin. That is revPBE, a GGA functional, with the D3(BJ) correction for dispersion forces. DFT starts from a learned potential's guess (PET-MAD or PET-OMat) where that lies near the starting structure, and from the starting structure too where the guess goes far. A few collinear magnetic orders are tried wherever a moment survives, and the relaxation keeps the starting symmetry unless such an order lowers it. All this is at 0 K, for perfectly ordered crystals, without zero-point energy, spin–orbit coupling or a Hubbard U."}, "values": {"volume_Å3_per_atom": 16.86, "density_g_per_cm3": 13.86, "formation_energy_eV_per_atom": -0.813, "band_gap_eV": 0.0, "magnetic_order": "none"}, "structure": {"cell": {"a": 3.231}, "sites": [["Hf", "1a", 0, 0, 0], ["Rh", "1b", 0.5, 0.5, 0.5]], "relaxed_in": "revPBE+D3", "starting_structure": "a measured one from the Crystallography Open Database", "before_relaxation": {"space_group": "Pm-3m", "cell": {"a": 3.227}, "sites": [["Hf", "1a", 0, 0, 0], ["Rh", "1b", 0.5, 0.5, 0.5]]}}, "measured": ["Measured at an unlisted temperature: a = 3.227 Å (Zeitschrift für Metallkunde 55, 704, 1964; COD 1522742). The relaxed volume is 0.4% larger."], "notes_on_the_results": {"notes": ["Relaxed HfRh: space group Pm-3m, 2 atoms in the primitive cell, 16.86 Å³ per atom, 13.86 g/cm³", "Neighbours: Hf has 8 Rh at 2.80 Å and 6 Hf at 3.23 Å. Rh has 8 Hf at 2.80 Å and 6 Rh at 3.23 Å.", "Formation energy: −0.813 eV per atom, from hcp Hf (space group P6_3/mmc) and fcc Rh (space group Fm-3m).", "Magnetism: no moments. No lower state came from starting with parallel or opposed spins.", "Band gap (revPBE+D3): none, so it is a metal. The density of states at the Fermi level, averaged over about 0.1 eV, is 0.91 per eV per atom."]}, "run_times": {"this_calculation": ["revPBE+D3 single point, 13 runs: from 1 s (2 atoms, 256 k-points, spin-polarised) to 28 s (4 atoms, 1,024 k-points, spin-polarised, light settings) on 4 vCPUs, summing to 91 s.", "revPBE+D3 relaxation, 2 runs (2 atoms): 5 s (2,916 k-points, 6 steps) and 7 s (6,912 k-points, 4 steps) on 4 vCPUs (AMD EPYC).", "revPBE+D3 single point with band energies (2 atoms, 1,372 k-points, bands at 231 k-points): 4 s on 4 vCPUs (Intel Xeon).", "s-dftd3, D3 dispersion energies at several volumes (2 atoms): 1 s on 4 vCPUs (AMD EPYC).", "Together these used 7.2 vCPU-minutes."]}}